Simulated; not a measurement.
{"formula": "V5W11", "space_group": "P4/mmm", "property": "electric field gradients and quadrupole couplings", "method": {"name": "r²SCAN", "program": "dft", "known_error": "In our tests on 74 crystals, 83 quadrupole couplings of various elements lay typically 10% from the measured ones, and within 25% four times in five, though small ones can be far off."}, "notes": ["Spin–orbit coupling is left out, which can move the gradients at and beside W. In our tests it moved some heavy elements' by next to nothing, and Bi's in Bi₂Se₃ by over half."], "caution": "Some of these results are doubtful; see the notes after them.", "values": {"sites": null}, "structure": {"cell": {"a": 6.215, "c": 6.222}, "sites": [["V", "1a", 0, 0, 0], ["V", "2e", 0, 0.5, 0.5], ["V", "2f", 0, 0.5, 0], ["W", "1b", 0, 0, 0.5], ["W", "1c", 0.5, 0.5, 0], ["W", "1d", 0.5, 0.5, 0.5], ["W", "8r", 0.2486, 0.2486, 0.2484]], "relaxed_in": "r²SCAN", "starting_structure": "a calculated one from the Open Quantum Materials Database"}, "ground_state": {"method": "r²SCAN", "program": "dft", "energy_above_hull_meV_per_atom": 9, "magnetic_order": "none"}, "notes_on_the_results": {"notes": ["The gradients are for atoms at rest. Vzz is the tensor's principal value of largest size, in 10²¹ V/m², and η its asymmetry. C_Q is the size of eQVzz/h, for ⁵¹V, which has spin 7/2 and Q = −52 mb (Stone, IAEA, INDC(NDS)-0833, 2021). A site's number counts its element's sites in the structure's order. None is given as a value, since a gradient at V didn't settle.", "The gradient at V1 didn't settle, since its Vzz of about +0.28 changes by 0.13 on a coarser mesh of k-points.", "The gradient at V2 didn't settle, since its Vzz of about −0.17 changes by 0.12 on a coarser mesh of k-points.", "The gradient at V3 didn't settle, since its Vzz of about −0.22 changes by 0.10 on a coarser mesh of k-points.", "Vzz at other sites: W1 −0.45, W2 +1.49, W3 +0.87, W4 −5.59. Vzz at W1, W2 and W3 is unsure, since it changes much with the k-points.", "At another element's site that isn't called unsure, a coarser mesh of k-points may change the gradient by up to a quarter, or by 0.04 × 10²¹ V/m² where it is small."]}, "run_times": {"this_property": ["r²SCAN single point with electric field gradients (16 atoms, 768 k-points): 16 s on 16 vCPUs (AMD EPYC).", "r²SCAN single point with electric field gradients (16 atoms, 360 k-points): 27 s on 4 vCPUs (AMD EPYC).", "Together these used 6.1 vCPU-minutes."]}}